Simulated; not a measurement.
{"formula": "Bi2CrS4", "space_group": "C2/m", "property": "magnetic moments under pressure", "method": {"name": "r²SCAN, from cells of slightly less and more volume with the shape and atoms relaxed, at 0 K", "program": "dft", "known_error": "In our tests of r²SCAN on three strongly magnetic metals, the net moment's fall with pressure was within 12% of the measured one in two of them, but three times too small in YFe₂, and in 29 crystals whose d ln m/d ln V was 1 or more, another meta-GGA found no magnetic order in half, and typically differed by a factor of two in the rest."}, "notes": ["The values leave out spin–orbit coupling.", "The remaining notes are on the crystal's structure and ground state.", "r²SCAN can give a metal moments that are too large, or that the real one lacks, and can choose the wrong order."], "caution": "Some of these results are doubtful; see the notes after them.", "values": {"log_moment_slope_with_log_volume": 0.06, "hydrostatic_bulk_modulus_GPa": 33.3}, "structure": {"cell": {"a": 12.536, "b": 3.94, "c": 14.708, "beta": 115.11}, "sites": [["Bi", "4i", 0.2174, 0, 0.3697], ["Bi", "4i", 0.3484, 0, 0.1384], ["Cr", "2a", 0, 0, 0], ["Cr", "2c", 0, 0, 0.5], ["S", "4i", 0.0097, 0, 0.1672], ["S", "4i", 0.159, 0, 0.6708], ["S", "4i", 0.3459, 0, 0.959], ["S", "4i", 0.3983, 0, 0.5506]], "relaxed_in": "r²SCAN", "starting_structure": "a calculated one from the Open Quantum Materials Database"}, "ground_state": {"method": "r²SCAN", "program": "dft", "energy_above_hull_meV_per_atom": 84, "magnetic_order": "ferromagnetic", "kind_of_order_is_decided_in_this_method": false}, "notes_on_the_results": {"notes": ["With 2% less and more volume (steps of 0.02 in ln V), and the shape and atoms relaxed, in the same magnetic order, the pressure changes by +0.73 and −0.60 GPa, which is a bulk modulus of 33.3 GPa. Each 1% of volume changes a by 0.20%, b by 0.18% and c by 0.54%, and the angles too.", "The integral of the spin density's size, which is 0.62 μB per atom, changes by −0.12% when squeezed and by +0.11% when stretched, so d ln m/d ln V is 0.06. The net moment doesn't change.", "Its elastic constants didn't settle whether the structure is mechanically stable, and these results are for it with its symmetry kept.", "The remaining notes are on the crystal's structure and ground state.", "The magnetic order is undecided, since the lowest states are too close to rank with confidence.", "The ground state's bands, in r²SCAN, touch or overlap only slightly, and that functional can close a real gap.", "Spin–orbit coupling takes the ground state's density of states at the Fermi level from 0.08 to 0.18 per eV per atom."]}, "run_times": {"this_property": ["r²SCAN relaxation in a fixed cell, 9 runs (14 atoms, 320 k-points, spin-polarised): from 37 s (3 steps) to 2.2 min (5 steps) on 16 vCPUs, summing to 11 min."]}}